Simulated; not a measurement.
{"defect": "a vacancy of O", "place": "1.7 Å into the β-Ga₂O₃ from interface 2, β-Ga₂O₃(-201) over amorphous SiO₂", "stack": "amorphous SiO₂ on β-Ga₂O₃(-201)", "series": ["the O vacancy in a stack of amorphous SiO₂ on β-Ga₂O₃(-201), by its depth at interface 2, β-Ga₂O₃(-201) over amorphous SiO₂"], "model": "The clean cell has 249 atoms and is 10.6 × 10.6 Å in the plane. It repeats 14 Å of β-Ga₂O₃ and 13 Å of amorphous SiO₂, with no vacuum. The periodic stack has 14 Å of β-Ga₂O₃(-201), at its own lattice, and 13 Å of amorphous SiO₂, with two abrupt interfaces and no hydrogen. The glass was melted and quenched between the crystal's faces, with springs to keep the crystal whole, on the learned potential NEP89, and then annealed on the learned potential PET-MAD, while a restraint kept the layers from polarising along the normal. This one was chosen from 8 that r²SCAN relaxed, by their energies, gaps, built-in fields and odd coordinations. r²SCAN aged it by keeping whichever of 210 local disturbances lowered it, and relaxed its atoms and its period. In r²SCAN its highest filled orbital is a tail state, mostly on one O atom. It is one model of many possible local structures. In HSE06 the clean stack has filled states on O up to 0.4 eV over the crystal's valence edge, which can take a hole from a defect.", "method": "Plane-wave PAW DFT in our DFT code, with waves that fade out about a cutoff of 510 eV and end at 561, the one k-point (¼, ¼, ¼) and 0.01 eV of Gaussian smearing. The meta-GGA r²SCAN and the screened hybrid HSE06 each relaxed all the atoms, at a fixed lattice. The learned potential PET-MAD, which knows no charge, relaxed 46 starts near this site and proposed 16 forms. Rough neutral single points, and then the relaxed states' orbitals, suggested which charges could be stable with the Fermi level between about -0.4 and 5.8 eV on HSE06's scale below. No charge past ±4 was tried, nor past ±2 in a cell that differs from the clean one only by an O atom or an added H. r²SCAN relaxed the likeliest forms, and some that were built by rule, with the charge +2, +1 or 0. In each charge that it held, it also relaxed any new form among the lowest two that another learned potential found from those forms and 32 or more distortions. That search had two rounds, whose starts and forms are counted together, repeats included. The second had more and other distortions, and handed up to twice as many forms to r²SCAN. HSE06 relaxed the lowest of them and further starts, with the charge +2, +1 or 0. Each charge's lowest state was then solved again, in every functional, with a free spin and a search for lower electronic states. A charge counts only if it stays at the defect. Its periodic images are removed by this study's own solution of Komsa and Pasquarello's model, with a Gaussian charge and a fitted dipole between layers of calculated permittivity, lined up at the far atoms. As a check, HSE06 relaxed each state again in a cell of twice the area, without that search. A layer's band edges are calculated apart, in the same functional on a k-mesh, and lined up by the potential at its inner atoms. They are the bulk material's, and lack a thin layer's confinement, though a monolayer's are those of the lone sheet. A crystal's have r²SCAN's shift from spin–orbit coupling, which nothing else has, and a glass's lie in the tails of its bands. No energy has vibrations or temperature.", "known_errors": "Against 10 measured levels of dangling bonds at Si and SiC under SiO₂, HSE06 was 0.58 eV off on average (28% of the gap). That failed our check, as it did no better between like cases than predicting no change. On Si its +1/0 levels were on average 0.31 eV too low (28%), and its 0/−1 levels 0.13 eV too high (12%). On SiC those of a C adatom over a second-layer C, which may not be the measured centre, were 2.01 eV too high (62%). Against 46 measured levels of main-group defects in bulk crystals, placed in the middle of such stacks' channels, HSE06 gave a value for 43, and was 0.13 eV off on average (7% of the gap). That missed our marks, but beat predicting no change between like cases. Against 24 measured levels of transition metals placed likewise, HSE06 was 0.18 eV off on average (13% of the gap). That passed our check. Against 9 measured levels in insulators, which are less surely assigned, HSE06 gave a value for 7, and was 0.54 eV off on average (8% of the insulator's calculated gap), mostly too low. That missed our marks, but beat predicting no change between like cases. Against 36 measured valence offsets at insulators, HSE06 was 0.73 eV off on average (36% of their size), mostly too low. That missed our marks, but beat predicting no change between like cases. HSE06's isotropic hyperfine couplings were a median of 22% from 9 measured ones. That missed our marks, but beat predicting no change between like cases. This stack's HSE06 barrier for holes from β-Ga₂O₃ into amorphous SiO₂, as a mean over its interfaces, is 0.39 eV (39%) under the median of 3 laboratories' measurements, which span 0.8 eV. A 4×4 k-mesh moved r²SCAN's formation energies of seven defects by up to 0.03 eV (about 1%) in a stack on Si that is 12 Å wide, and a Si vacancy's by 0.18 eV (about 5%) in one of 11 Å. The search for forms had one round unless the method says two, and it can miss a lower one, above all in a glass. After one round, a harder search put some charge over 0.1 eV lower in r²SCAN in 18 of 70 random defects, by 0.55 eV on average (19% of those formation energies) and up to 1.3. After two, a third round did so in 8 of 50 others, by 0.47 eV on average (23% of those formation energies) and up to 1.0. A state with fewer than two unpaired electrons had our DFT code's light search for lower electronic states, and its standard one lowered none of 180 such states. In 139 defects, VASP's r²SCAN levels on the same structures differed by 0.02 eV on average (0.8% of the first layer's HSE06 gap).", "notes": ["In r²SCAN charge +2 lies 0.51 eV lower, by its relaxation alone, once the defect has moved to a site nearby, which isn't counted here.", "In HSE06 these atoms have left their sites in the clean stack, by up to 1.9 Å: in charge +1, Ga5. The energies and levels of such a charge include that rearrangement.", "A cell of twice the area moves HSE06's energy of charge +2 by -0.43 eV, so the values aren't converged to better than that.", "In a cell of twice the area, charge +2 relaxed to other bonds, which is part of its change there."], "conventions": "Edges, levels and orbitals count from each functional's own valence edge of β-Ga₂O₃, where that layer comes nearest to the defect. A formation energy has the Fermi level there, and exchanges atoms with O₂ molecules. Atoms keep their numbers in the clean stack. The near atoms' places count from the defect's centre, with z across the layers. Each is at its periodic image nearest that, so a bond may cross the cell's edge. An IAO charge is an atom's charge in our DFT code's intrinsic atomic orbitals. A distortion includes any shift of whole layers against each other, which so small a cell can exaggerate.", "the_site_in_the_clean_stack_in_HSE06": {"atoms": [{"atom": "O134", "bonds_angstrom": ["Ga 1.824", "Ga 1.849", "Ga 1.996"], "bond_angles_degrees": [110.8, 120.0, 127.1], "iao_charge": -0.79}], "distances_between_its_neighbours_angstrom": [3.17, 3.29, 3.31]}, "band_edges_eV": {"HSE06": {"β-Ga₂O₃": {"valence": 0.0, "conduction": 4.19}, "amorphous SiO₂": {"valence": -0.37, "conduction": 7.1}}, "HISS": {"β-Ga₂O₃": {"valence": 0.0, "conduction": 5.35}, "amorphous SiO₂": {"valence": -0.38, "conduction": 8.16}}, "TASK": {"β-Ga₂O₃": {"valence": 0.0, "conduction": 4.22}, "amorphous SiO₂": {"valence": -0.43, "conduction": 8.07}}, "r²SCAN": {"β-Ga₂O₃": {"valence": 0.0, "conduction": 3.02}, "amorphous SiO₂": {"valence": -0.35, "conduction": 6.02}}, "G₀W₀ from HSE06, in the bulk crystal, on HSE06's scale, with no like correction to the defect's levels": {"known_error": "G₀W₀'s edges aren't shown to be better than the hybrids'. It has no vertex terms or vibrations, its gap of Si is 1.41 eV, or 26% over the 1.12 measured at room temperature, and a start from r²SCAN made seven crystals' gaps 6 to 15% narrower.", "β-Ga₂O₃": {"valence": -1.09, "conduction": 4.38}}}, "lowest held charges as the Fermi level rises through the gap of β-Ga₂O₃": {"HSE06": ["+2", "0"], "HISS": ["+2", "0"], "TASK": ["+2", "+1", "0"], "r²SCAN": ["+2", "0"]}, "charge_transition_levels": [{"charges": "+2/+1", "eV": {"HSE06": 2.99, "HISS": 3.68, "TASK": 2.06, "r²SCAN": 2.06}, "against β-Ga₂O₃": {"in the gap": ["HSE06", "HISS", "TASK", "r²SCAN"]}, "in_HSE06": {"both_charges_can_be_the_lowest": false, "mass_weighted_distortion_angstrom_root_u": 12.3, "note": "The two charges differ in their bonds, so the distortion and any relaxation energy include that rebonding, which may have a barrier.", "from the edges of β-Ga₂O₃, eV": {"over_valence": 2.99, "under_conduction": 1.2}, "from the edges of amorphous SiO₂, eV": {"over_valence": 3.36, "under_conduction": 4.11}, "at the fixed atoms of charge +1": {"vertical_level_eV": 1.23, "relaxation_energy_eV": 1.76}, "eV in a cell of twice the area": 3.44}}, {"charges": "+2/0", "eV": {"HSE06": 2.93, "HISS": 3.67, "TASK": 2.31, "r²SCAN": 2.01}, "against β-Ga₂O₃": {"in the gap": ["HSE06", "HISS", "TASK", "r²SCAN"]}, "in_HSE06": {"both_charges_can_be_the_lowest": true, "mass_weighted_distortion_angstrom_root_u": 12.3, "note": "The two charges differ in their bonds, so the distortion and any relaxation energy include that rebonding, which may have a barrier.", "from the edges of β-Ga₂O₃, eV": {"over_valence": 2.93, "under_conduction": 1.26}, "from the edges of amorphous SiO₂, eV": {"over_valence": 3.3, "under_conduction": 4.17}, "eV in a cell of twice the area": 3.14}}, {"charges": "+1/0", "eV": {"HSE06": 2.87, "HISS": 3.66, "TASK": 2.56, "r²SCAN": 1.97}, "against β-Ga₂O₃": {"in the gap": ["HSE06", "HISS", "TASK", "r²SCAN"]}, "in_HSE06": {"both_charges_can_be_the_lowest": false, "mass_weighted_distortion_angstrom_root_u": 20.1, "note": "The two charges differ in their bonds, so the distortion and any relaxation energy include that rebonding, which may have a barrier.", "from the edges of β-Ga₂O₃, eV": {"over_valence": 2.87, "under_conduction": 1.32}, "from the edges of amorphous SiO₂, eV": {"over_valence": 3.25, "under_conduction": 4.23}, "at the fixed atoms of charge 0": {"vertical_level_eV": 0.98, "relaxation_energy_eV": 1.89}, "eV in a cell of twice the area": 2.84}}], "U = E(q+1) + E(q−1) − 2E(q), in eV, by q": {"+1": {"HSE06": -0.12, "HISS": -0.02, "TASK": 0.5, "r²SCAN": -0.08}}, "charge_states": [{"charge": "+2", "formation_energy_eV": {"HSE06": -2.07, "HISS": -3.12, "r²SCAN": -0.05}, "in_HSE06": {"net_spin_moment_mu_B": 0, "atoms": [{"atom": "Ga5", "bonds_angstrom": {"O147": 1.74, "O146": 1.777, "O199": 1.804}, "bond_angles_degrees": [89.0, 118.9, 139.0], "iao_charge": 1.28, "iao_charge_in_the_clean_stack": 1.21}, {"atom": "Ga10", "bonds_angstrom": {"O96": 1.856, "O117": 1.896, "O140": 1.937, "O126": 2.043, "O119": 2.06}, "iao_charge": 1.14, "iao_charge_in_the_clean_stack": 1.12}, {"atom": "Ga6", "bonds_angstrom": {"O122": 1.849, "O111": 1.852, "O98": 1.855, "O133": 1.951, "O119": 2.154}, "iao_charge": 1.13, "iao_charge_in_the_clean_stack": 1.11}, {"atom": "Ga1", "bonds_angstrom": {"O133": 1.775, "O146": 1.799, "O150": 1.819}, "bond_angles_degrees": [110.1, 111.1, 124.9], "iao_charge": 1.22, "iao_charge_in_the_clean_stack": 1.19}, {"atom": "O199", "bonds_angstrom": {"Si172": 1.646, "Ga5": 1.804}, "bond_angles_degrees": [134.1], "iao_charge": -0.82, "iao_charge_in_the_clean_stack": -0.81}], "distances_across_the_defect_angstrom": {"Ga10–Ga6": 3.43, "Ga5–Ga6": 4.06, "Ga5–Ga10": 4.17}, "broken_bonds_angstrom": {"Ga1–O199": 2.36}, "largest_move_of_a_host_atom_angstrom": {"within 5 Å": 0.71, "beyond": 0.25}, "localised_orbitals": [{"eV": 3.97, "spin": "both", "filling": 0.0, "share_on_the_near_atoms": 0.46, "largest_shares": {"Ga5": 0.11, "Ga10": 0.05, "Ga1": 0.04, "O147": 0.04}}, {"eV": 4.59, "spin": "both", "filling": 0.0, "share_on_the_near_atoms": 0.56, "largest_shares": {"Ga5": 0.3, "O147": 0.08, "O199": 0.06}}], "included_correction_for_periodic_images_eV": 0.26, "near_atoms_angstrom": {"Ga10": [0.51, 1.77, 0.83], "O122": [-1.97, 0.46, -0.64], "Ga6": [-1.95, -0.61, 0.86], "O96": [1.37, 0.47, 1.84], "O119": [-1.32, 1.29, 1.64], "O199": [-0.45, -1.29, -2.06], "Ga5": [1.22, -1.65, -1.46], "Si172": [-1.37, 0.07, -2.12], "O98": [-0.72, -1.62, 1.82], "O238": [-0.36, 1.29, -2.47], "O147": [2.59, -0.8, -0.81], "O140": [2.05, 2.03, -0.32], "Ga20": [0.95, -1.2, 2.53], "O126": [-0.64, 2.91, -0.41], "O146": [0.56, -3.03, -0.56], "O133": [-2.47, -2.14, -0.24], "Ga1": [-1.2, -3.2, -0.89], "O117": [0.84, 3.43, 1.69], "O111": [-3.57, -0.63, 1.76], "O150": [-1.69, -4.95, -0.79]}}, "change of HSE06's formation energy in a cell of twice the area, eV": -0.43}, {"charge": "+1", "formation_energy_eV": {"HSE06": 0.92, "HISS": 0.56, "r²SCAN": 2.01}, "in_HSE06": {"net_spin_moment_mu_B": 1, "atoms": [{"atom": "Ga5", "bonds_angstrom": {"O147": 1.888, "O146": 1.911, "O123": 2.035}, "bond_angles_degrees": [82.3, 86.8, 99.2], "iao_charge": 0.87, "iao_charge_in_the_clean_stack": 1.21}, {"atom": "Ga10", "bonds_angstrom": {"O96": 1.869, "O117": 1.9, "O140": 1.916, "O119": 2.048, "O126": 2.059}, "iao_charge": 1.15, "iao_charge_in_the_clean_stack": 1.12}, {"atom": "Ga6", "bonds_angstrom": {"O122": 1.855, "O111": 1.855, "O98": 1.866, "O133": 1.892, "O119": 2.159}, "iao_charge": 1.13, "iao_charge_in_the_clean_stack": 1.11}, {"atom": "O199", "bonds_angstrom": {"Si172": 1.596, "Ga1": 1.842}, "bond_angles_degrees": [131.3], "iao_charge": -0.87, "iao_charge_in_the_clean_stack": -0.81}], "distances_across_the_defect_angstrom": {"Ga10–Ga6": 3.44, "Ga5–Ga10": 5.11, "Ga5–Ga6": 5.16}, "new_bonds_angstrom": {"Ga5–O123": 2.03}, "broken_bonds_angstrom": {"Ga5–O199": 3.23}, "largest_move_of_a_host_atom_angstrom": {"within 5 Å": 1.88, "beyond": 0.28}, "hirshfeld_spins": {"Ga5": 0.67}, "hyperfine_couplings_MHz": [{"atom": "Ga5", "isotope": "Ga-69", "isotropic": 5565.2, "principal_values": [5472.7, 5480.1, 5742.8]}, {"atom": "O147", "isotope": "O-17", "isotropic": -60.1, "principal_values": [-88.9, -46.0, -45.3]}, {"atom": "O146", "isotope": "O-17", "isotropic": -51.0, "principal_values": [-71.4, -41.0, -40.6]}, {"atom": "O123", "isotope": "O-17", "isotropic": -47.9, "principal_values": [-62.3, -40.7, -40.7]}], "localised_orbitals": [{"eV": 2.11, "spin": "up", "filling": 1.0, "share_on_the_near_atoms": 0.8, "largest_shares": {"Ga5": 0.61, "O147": 0.1}}, {"eV": 4.33, "spin": "down", "filling": 0.0, "share_on_the_near_atoms": 0.44, "largest_shares": {"Ga5": 0.23, "O147": 0.04}}, {"eV": 4.75, "spin": "down", "filling": 0.0, "share_on_the_near_atoms": 0.51, "largest_shares": {"Ga5": 0.35}}], "included_correction_for_periodic_images_eV": 0.04, "near_atoms_angstrom": {"Ga10": [0.56, 1.77, 0.83], "Ga6": [-1.91, -0.61, 0.9], "O122": [-2.12, 0.47, -0.59], "O96": [1.42, 0.5, 1.9], "O119": [-1.25, 1.3, 1.65], "O98": [-0.67, -1.57, 1.91], "Si172": [-1.56, -0.04, -2.08], "O199": [-0.85, -1.47, -2.13], "O238": [-0.48, 1.15, -2.43], "O140": [2.1, 1.99, -0.29], "O147": [2.72, -0.87, -0.65], "O126": [-0.64, 2.87, -0.43], "Ga20": [1.0, -1.17, 2.56], "O146": [0.71, -2.95, -0.59], "O133": [-2.36, -2.2, -0.03], "Ga1": [-1.05, -2.97, -1.07], "Ga5": [2.21, -2.4, -1.64], "O117": [0.88, 3.44, 1.67], "O111": [-3.51, -0.54, 1.84], "O123": [3.23, -3.49, -0.26]}}, "change of HSE06's formation energy in a cell of twice the area, eV": 0.02, "higher_forms_without_the_electronic_search": {"HSE06": [{"eV_higher": 0.1, "net_spin_moment_mu_B": 1}], "r²SCAN": [{"eV_higher": 0.09, "net_spin_moment_mu_B": 1}, {"eV_higher": 0.24, "net_spin_moment_mu_B": 1}, {"eV_higher": 1.13, "net_spin_moment_mu_B": 1, "new_bonds_angstrom": {"Ga5–O123": 1.98, "Ga10–O147": 1.89, "Ga10–O238": 2.17}, "broken_bonds_angstrom": {"Ga5–O199": 3.22, "Ga10–O117": 3.46, "Ga10–O119": 3.59, "Ga10–O126": 3.09, "Ga13–O147": 2.49}}]}}, {"charge": "0", "formation_energy_eV": {"HSE06": 3.79, "HISS": 4.21, "r²SCAN": 3.98}, "in_HSE06": {"net_spin_moment_mu_B": 0, "atoms": [{"atom": "Ga5", "bonds_angstrom": {"O147": 1.86, "O146": 1.867, "O199": 1.988, "Ga10": 2.557}, "bond_angles_degrees": [80.2, 90.4, 101.5, 113.5, 138.1, 143.0], "iao_charge": 0.81, "iao_charge_in_the_clean_stack": 1.21}, {"atom": "Ga10", "bonds_angstrom": {"O96": 1.903, "O140": 1.912, "O117": 2.28, "Ga5": 2.557}, "bond_angles_degrees": [80.6, 86.7, 89.7, 94.5, 102.1, 173.1], "iao_charge": 0.78, "iao_charge_in_the_clean_stack": 1.12}, {"atom": "Ga6", "bonds_angstrom": {"O111": 1.881, "O98": 1.899, "O122": 1.932, "O133": 1.935, "O119": 1.984}, "iao_charge": 1.09, "iao_charge_in_the_clean_stack": 1.11}], "distances_across_the_defect_angstrom": {"Ga5–Ga10": 2.56, "Ga5–Ga6": 3.2, "Ga10–Ga6": 3.25}, "new_bonds_angstrom": {"Ga5–Ga10": 2.56}, "largest_move_of_a_host_atom_angstrom": {"within 5 Å": 0.42, "beyond": 0.14}, "localised_orbitals": [{"eV": 1.59, "spin": "both", "filling": 1.0, "share_on_the_near_atoms": 0.91, "largest_shares": {"Ga5": 0.23, "Ga10": 0.22, "O147": 0.11, "O96": 0.07}}, {"eV": 6.58, "spin": "both", "filling": 0.0, "share_on_the_near_atoms": 0.47, "largest_shares": {"Ga10": 0.09, "Ga5": 0.08, "Ga6": 0.06, "O98": 0.04}}], "included_correction_for_periodic_images_eV": 0.0, "near_atoms_angstrom": {"Ga5": [0.82, -0.93, -0.7], "Ga10": [0.71, 1.33, 0.49], "Ga6": [-1.91, -0.54, 0.93], "O199": [-0.7, -1.25, -1.93], "O122": [-2.3, 0.57, -0.6], "O119": [-1.42, 1.23, 1.71], "O96": [1.45, 0.53, 2.06], "Si172": [-1.62, 0.1, -2.03], "O98": [-0.69, -1.57, 1.96], "O146": [0.59, -2.76, -0.44], "O238": [-0.61, 1.3, -2.49], "O147": [2.68, -0.81, -0.79], "Ga20": [1.01, -1.18, 2.58], "O126": [-0.66, 2.93, -0.45], "O140": [2.27, 2.03, -0.37], "O133": [-2.41, -2.11, -0.08], "Ga1": [-1.12, -3.03, -0.96], "O117": [0.89, 3.32, 1.59], "O111": [-3.56, -0.67, 1.82]}}, "change of HSE06's formation energy in a cell of twice the area, eV": -0.01, "higher_forms_without_the_electronic_search": {"r²SCAN": [{"eV_higher": 0.99, "net_spin_moment_mu_B": 0, "broken_bonds_angstrom": {"Ga5–O199": 3.18}}]}}], "to_add_to_HSE06's_formation_energies_eV": {"with O from β-Ga₂O₃ that is in equilibrium with the element Ga": -3.27}, "agreement_of_the_functionals": {"formation_energies_of_one_sign": "3 of 3"}, "run_times": ["r²SCAN relaxation in our DFT code, 17 runs (248 to 249 atoms): 51 to 1,174 s each on 16 vCPUs (AMD EPYC, AMD EPYC 9755, Intel Xeon).", "search of the defect's forms with the learned potential PET-MAD, 2 runs (248 atoms): 220 to 251 s each on 16 vCPUs (Intel Xeon).", "r²SCAN single point with a search for lower states in our DFT code, 4 runs (248 to 249 atoms): 101 to 470 s each on 16 vCPUs (AMD EPYC, Intel Xeon).", "r²SCAN rough single points on the proposed forms in our DFT code, 3 runs (248 atoms): 128 to 289 s each on 16 vCPUs (AMD EPYC 9755, Intel Xeon).", "relaxations with a learned potential, and not DFT, 6 runs (248 atoms): 7 to 12 s each on one shared H100.", "r²SCAN relaxation in our DFT code, 3 runs (248 to 249 atoms): 13 to 18 s each on one H100.", "HSE06 relaxation in our DFT code (249 atoms): 293 s on 16 vCPUs (AMD EPYC).", "HSE06 single point with a search for lower states in our DFT code (249 atoms): 37 s on one H200.", "HSE06 relaxation in our DFT code, 7 runs (248 to 497 atoms): 17 to 74 s each on one H100.", "HSE06 single point with a search for lower states in our DFT code, 7 runs (248 atoms): 34 to 103 s each on one H100.", "HISS single point with a search for lower states in our DFT code, 4 runs (248 to 249 atoms): 48 to 61 s each on one H100.", "TASK single point with a search for lower states in our DFT code, 3 runs (248 atoms): 12 to 14 s each on one H100.", "TASK single point with a search for lower states in our DFT code (249 atoms): 143 s on 16 vCPUs (AMD EPYC).", "HSE06 relaxation in our DFT code (498 atoms): 26 s on one H200."]}